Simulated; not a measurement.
{"formula": "Ta2Ge", "space_group": "I4/mcm", "property": "electric field gradients and quadrupole couplings", "method": {"name": "r²SCAN", "program": "dft", "known_error": "In our tests on 74 crystals, 83 quadrupole couplings of various elements lay typically 10% from the measured ones, and within 25% four times in five, though small ones can be far off."}, "notes": ["The gradients are for atoms at rest. Vzz is the tensor's principal value of largest size. A coupling is the size of eQVzz/h, for the isotope's tabulated quadrupole moment Q (Stone, IAEA, INDC(NDS)-0833, 2021).", "Spin–orbit coupling is left out, which can move the gradients at and beside Ta. In our tests it moved some heavy elements' by next to nothing, and Bi's in Bi₂Se₃ by over half."], "caution": "Some of these results are doubtful; see the notes after them.", "structure": {"cell": {"a": 6.194, "c": 5.234}, "sites": [["Ta", "8h", 0.1604, 0.6604, 0], ["Ge", "4a", 0, 0, 0.25]], "relaxed_in": "r²SCAN", "starting_structure": "a calculated one from the Alexandria database"}, "values": {"sites": {"Ta": {"Vzz_1e21_V_per_m2": 12.7, "asymmetry": 0.95, "isotope": "181Ta", "quadrupole_coupling_size_MHz": 972, "highest_NQR_line_MHz": 188}, "Ge": {"Vzz_1e21_V_per_m2": 12.3, "asymmetry": 0.0, "Vzz_axis": "along c (towards a neighbouring Ge)", "isotope": "73Ge", "quadrupole_coupling_size_MHz": 58.5, "highest_NQR_line_MHz": 9.75}}}, "ground_state": {"method": "r²SCAN", "program": "dft", "energy_above_hull_meV_per_atom": 59, "magnetic_order": "none"}, "notes_on_the_results": {"notes": ["By Löwdin's projections, Ge's p orbital along the axis of Vzz holds 0.86 electrons, and the two across it 1.12 each on average. These counts move charge from anions to cations, so they compare only between sites with like neighbours, and to about 0.03 electron. In our tests such counts followed large changes of a gradient, but not always those of about 10%.", "At Ta, a coarser mesh of k-points may change the gradient by up to a quarter, or by 0.04 × 10²¹ V/m² where it is small.", "Where the asymmetry is near 1, Vzz's sign and axis say little.", "The remaining notes are on the crystal's structure and ground state.", "Another structure of this formula, one from OQMD in space group Pnma, lies 53 meV per atom below the crystal."]}, "run_times": {"this_property": ["r²SCAN single point with electric field gradients (6 atoms, 16×16×16 k-mesh): 7 s on 16 vCPUs (AMD EPYC).", "r²SCAN single point with electric field gradients (6 atoms, 1,944 k-points): 13 s on 4 vCPUs (AMD EPYC).", "r²SCAN single point (6 atoms, 864 k-points): 11 s on 4 vCPUs (AMD EPYC).", "Together these used 3.5 vCPU-minutes."]}}